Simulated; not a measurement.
{"formula": "C16H32CoN2O16P4", "space_group": "P-1", "property": "electric field gradients and quadrupole couplings", "method": {"name": "r²SCAN+rVV10", "program": "dft", "known_error": "In our tests on 74 crystals, none a known magnet or with a U, 83 quadrupole couplings lay typically 10% from the measured ones, but small ones can be far off, and in four salts with nearly degenerate d orbitals Fe's Mössbauer splittings were mostly 1.6 to 3 times too large."}, "notes": ["The gradients are for atoms at rest. Vzz is the tensor's principal value of largest size. A coupling is the size of eQVzz/h, for the isotope's tabulated quadrupole moment Q (Stone, IAEA, INDC(NDS)-0833, 2021). A site's number counts its element's sites in the structure's order.", "The gradients are those of the magnetic state, whose order, uneven filling of the orbitals or slight distortion can give a site a gradient or an asymmetry that the structure's symmetry forbids. Where it makes a site's atoms differ, the largest is given. An NQR line leaves out the hyperfine field of that order, which would split it.", "Our tests had no ²H, and no ¹⁴N in a molecule. Where water or a CH₃, NH₃ or NH₄ group turns, a measured coupling is an average, and can be far smaller.", "The remaining notes are on the crystal's structure and ground state.", "Without a U, the gap in r²SCAN+rVV10 of a compound with moments on an open d shell can be several times too narrow.", "r²SCAN+rVV10 can choose the wrong magnetic order, or give one to a crystal that really has none."], "caution": "Some of these results are doubtful; see the notes after them.", "values": {"sites": {"N": {"Vzz_1e21_V_per_m2": 2.58, "asymmetry": 0.03, "isotope": "14N", "quadrupole_coupling_size_MHz": 1.27, "highest_NQR_line_MHz": 0.963}, "H1": {"Vzz_1e21_V_per_m2": 2.84, "asymmetry": 0.04, "isotope": "2H", "quadrupole_coupling_size_MHz": 0.196, "highest_NQR_line_MHz": 0.149}, "H2": {"Vzz_1e21_V_per_m2": 2.86, "asymmetry": 0.07, "isotope": "2H", "quadrupole_coupling_size_MHz": 0.197, "highest_NQR_line_MHz": 0.151}, "H3": {"Vzz_1e21_V_per_m2": 1.89, "asymmetry": 0.19, "isotope": "2H", "quadrupole_coupling_size_MHz": 0.13, "highest_NQR_line_MHz": 0.104}, "H4": {"Vzz_1e21_V_per_m2": 2.38, "asymmetry": 0.03, "isotope": "2H", "quadrupole_coupling_size_MHz": 0.164, "highest_NQR_line_MHz": 0.124}, "H5": {"Vzz_1e21_V_per_m2": 2.84, "asymmetry": 0.08, "isotope": "2H", "quadrupole_coupling_size_MHz": 0.196, "highest_NQR_line_MHz": 0.151}, "H6": {"Vzz_1e21_V_per_m2": 2.84, "asymmetry": 0.07, "isotope": "2H", "quadrupole_coupling_size_MHz": 0.196, "highest_NQR_line_MHz": 0.151}, "H7": {"Vzz_1e21_V_per_m2": 2.77, "asymmetry": 0.02, "isotope": "2H", "quadrupole_coupling_size_MHz": 0.191, "highest_NQR_line_MHz": 0.144}, "H8": {"Vzz_1e21_V_per_m2": 3.61, "asymmetry": 0.14, "isotope": "2H", "quadrupole_coupling_size_MHz": 0.249, "highest_NQR_line_MHz": 0.196}, "H9": {"Vzz_1e21_V_per_m2": 2.8, "asymmetry": 0.02, "isotope": "2H", "quadrupole_coupling_size_MHz": 0.194, "highest_NQR_line_MHz": 0.147}, "H10": {"Vzz_1e21_V_per_m2": 2.57, "asymmetry": 0.04, "isotope": "2H", "quadrupole_coupling_size_MHz": 0.178, "highest_NQR_line_MHz": 0.135}, "H11": {"Vzz_1e21_V_per_m2": 2.92, "asymmetry": 0.06, "isotope": "2H", "quadrupole_coupling_size_MHz": 0.202, "highest_NQR_line_MHz": 0.154}, "H12": {"Vzz_1e21_V_per_m2": 4.03, "asymmetry": 0.12, "isotope": "2H", "quadrupole_coupling_size_MHz": 0.279, "highest_NQR_line_MHz": 0.218}, "H13": {"Vzz_1e21_V_per_m2": 2.73, "asymmetry": 0.04, "isotope": "2H", "quadrupole_coupling_size_MHz": 0.189, "highest_NQR_line_MHz": 0.144}, "H14": {"Vzz_1e21_V_per_m2": 2.84, "asymmetry": 0.04, "isotope": "2H", "quadrupole_coupling_size_MHz": 0.196, "highest_NQR_line_MHz": 0.149}, "H15": {"Vzz_1e21_V_per_m2": 2.07, "asymmetry": 0.1, "isotope": "2H", "quadrupole_coupling_size_MHz": 0.143, "highest_NQR_line_MHz": 0.111}, "H16": {"Vzz_1e21_V_per_m2": 2.73, "asymmetry": 0.03, "isotope": "2H", "quadrupole_coupling_size_MHz": 0.189, "highest_NQR_line_MHz": 0.143}, "Co": {"Vzz_1e21_V_per_m2": 10.2, "asymmetry": 0.51, "Vzz_axis": "at 59° to its shortest bond (to O)", "isotope": "59Co", "quadrupole_coupling_size_MHz": 104, "highest_NQR_line_MHz": 21.6}, "C1": {"Vzz_1e21_V_per_m2": 2.83, "asymmetry": 0.27}, "C2": {"Vzz_1e21_V_per_m2": -3.06, "asymmetry": 0.68}, "C3": {"Vzz_1e21_V_per_m2": 2.56, "asymmetry": 0.24}, "C4": {"Vzz_1e21_V_per_m2": 2.76, "asymmetry": 0.16}, "C5": {"Vzz_1e21_V_per_m2": 0.73, "asymmetry": 0.61}, "C6": {"Vzz_1e21_V_per_m2": 2.3, "asymmetry": 0.36}, "C7": {"Vzz_1e21_V_per_m2": 2.77, "asymmetry": 0.22}, "C8": {"Vzz_1e21_V_per_m2": 0.77, "asymmetry": 0.58}, "P1": {"Vzz_1e21_V_per_m2": 5.69, "asymmetry": 0.66}, "P2": {"Vzz_1e21_V_per_m2": 5.84, "asymmetry": 0.93}, "O1": {"Vzz_1e21_V_per_m2": 8.68, "asymmetry": 0.32, "isotope": "17O", "quadrupole_coupling_size_MHz": 5.37, "highest_NQR_line_MHz": 1.58}, "O2": {"Vzz_1e21_V_per_m2": 8.3, "asymmetry": 0.36, "isotope": "17O", "quadrupole_coupling_size_MHz": 5.14, "highest_NQR_line_MHz": 1.5}, "O3": {"Vzz_1e21_V_per_m2": 8.8, "asymmetry": 0.2, "isotope": "17O", "quadrupole_coupling_size_MHz": 5.45, "highest_NQR_line_MHz": 1.62}, "O4": {"Vzz_1e21_V_per_m2": 10.7, "asymmetry": 0.82, "isotope": "17O", "quadrupole_coupling_size_MHz": 6.64, "highest_NQR_line_MHz": 1.81}, "O5": {"Vzz_1e21_V_per_m2": -14.7, "asymmetry": 0.7, "isotope": "17O", "quadrupole_coupling_size_MHz": 9.12, "highest_NQR_line_MHz": 2.54}, "O6": {"Vzz_1e21_V_per_m2": 12.1, "asymmetry": 0.63, "isotope": "17O", "quadrupole_coupling_size_MHz": 7.49, "highest_NQR_line_MHz": 2.11}, "O7": {"Vzz_1e21_V_per_m2": 10.9, "asymmetry": 0.72, "isotope": "17O", "quadrupole_coupling_size_MHz": 6.75, "highest_NQR_line_MHz": 1.87}, "O8": {"Vzz_1e21_V_per_m2": 8.21, "asymmetry": 0.26, "isotope": "17O", "quadrupole_coupling_size_MHz": 5.08, "highest_NQR_line_MHz": 1.5}}}, "structure": {"cell": {"a": 7.378, "b": 7.349, "c": 12.944, "alpha": 89.4, "beta": 100.2, "gamma": 104.65}, "sites": [["N", "2i", 0.1703, 0.2399, 0.7728], ["H", "2i", 0.0372, 0.3475, 0.3198], ["H", "2i", 0.1147, 0.1273, 0.8156], ["H", "2i", 0.0881, 0.5018, 0.1303], ["H", "2i", 0.1623, 0.3612, 0.8112], ["H", "2i", 0.1768, 0.9723, 0.2899], ["H", "2i", 0.2133, 0.8442, 0.6163], ["H", "2i", 0.1838, 0.5349, 0.4039], ["H", "2i", 0.2498, 0.3436, 0.0492], ["H", "2i", 0.2633, 0.3329, 0.3857], ["H", "2i", 0.3119, 0.2395, 0.7778], ["H", "2i", 0.3592, 1.0147, 0.4733], ["H", "2i", 0.3699, 0.2108, 0.0203], ["H", "2i", 0.3745, 0.525, 0.6851], ["H", "2i", 0.3839, 0.5362, 0.5505], ["H", "2i", 0.4356, 0.9474, 0.8074], ["H", "2i", 0.4567, 0.3557, 0.6245], ["Co", "1a", 0, 0, 0], ["C", "2i", 0.0498, 0.2909, 0.4833], ["C", "2i", 0.0652, 0.2194, 0.6652], ["C", "2i", 0.1171, 0.8987, 0.3539], ["C", "2i", 0.135, 0.8258, 0.5362], ["C", "2i", 0.1379, 0.3816, 0.3936], ["C", "2i", 0.1525, 0.3167, 0.5867], ["C", "2i", 0.2178, 0.9202, 0.4561], ["C", "2i", 0.3518, 0.4398, 0.613], ["P", "2i", 0.2234, 0.7575, 0.8824], ["P", "2i", 0.2997, 0.7618, 0.1107], ["O", "2i", 0.1043, 0.8962, 0.8806], ["O", "2i", 0.116, 0.5545, 0.8638], ["O", "2i", 0.1396, 0.8536, 0.1072], ["O", "2i", 0.2306, 0.5444, 0.1249], ["O", "2i", 0.2433, 0.2312, 0.0077], ["O", "2i", 0.3644, 0.7791, 0.9963], ["O", "2i", 0.3697, 0.8068, 0.8068], ["O", "2i", 0.4795, 0.8421, 0.1878]], "relaxed_in": "r²SCAN+rVV10", "starting_structure": "a measured one from the Crystallography Open Database"}, "ground_state": {"method": "r²SCAN+rVV10", "program": "dft", "energy_above_hull_meV_per_atom": 70, "magnetic_order": "ferromagnetic", "kind_of_order_is_decided_in_this_method": false}, "notes_on_the_results": {"notes": ["By Löwdin's projections, Co's d orbitals hold 7.24 electrons, and dxy + dx²−y² − (dxz + dyz)/2 − dz² is +0.35, with z along the axis of Vzz. These counts move charge from anions to cations, so they compare only between sites with like neighbours, and to about 0.03 electron. A positive imbalance makes Vzz more positive, but uneven p orbitals, which aren't counted, often outweigh it.", "Where the asymmetry is near 1, Vzz's sign and axis say little.", "The remaining notes are on the crystal's structure and ground state.", "The magnetic order is undecided, since the lowest states are too close to rank with confidence. The spins lie 7.3 Å or more apart and hardly couple, so they would be paramagnetic at all but the lowest temperatures."]}, "run_times": {"this_property": ["r²SCAN+rVV10 single point with electric field gradients (71 atoms, 72 k-points, spin-polarised): 3.3 min on 16 vCPUs (Intel Xeon).", "r²SCAN+rVV10 single point (71 atoms, 72 k-points, spin-polarised): 3.7 min on 16 vCPUs (Intel Xeon).", "Together these used 1.9 vCPU-hours."]}}